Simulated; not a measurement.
{"formula": "La3Co4Sn4", "space_group": "I-43m", "property": "magnetocrystalline anisotropy and orbital moments", "method": {"name": "r²SCAN with spin–orbit coupling, in the projected form, by second variation, summed by tetrahedra, without the spins' canting", "program": "dft", "known_error": "On 20 ferromagnetic metals in our tests, given their measured structures and orders, it had the measured easy direction for 16 and the anisotropy constant within a factor of two for 10, but another order can reverse its sign. r²SCAN has no unique form for spins that can tilt. On 60 random magnets with small cells, in the DFT code but with smearing, older PAW data and coarser k-meshes, the spin–orbit part in its multicollinear form, which we trust less, differed from the projected form's by a median of 21%, and had the other sign for 6."}, "notes": ["The anisotropy is for 0 K, and includes the dipolar energy. We haven't tested the orbital moments against measurements.", "The remaining notes are on the crystal's structure and ground state.", "r²SCAN puts the magnetic metals Cr, Fe and Co too low in energy beside many of their compounds, so one that has been made can seem unstable, most of all where that element is among its competing phases.", "r²SCAN can give a metal moments that are too large, or that the real one lacks, and can choose the wrong order."], "caution": "The crystal's structure or ground state is in some doubt; see the notes after the results.", "structure": {"cell": {"a": 7.881}, "sites": [["La", "6b", 0, 0.5, 0.5], ["Co", "8c", 0.1166, 0.1166, 0.1166], ["Sn", "8c", 0.3014, 0.3014, 0.3014]], "relaxed_in": "r²SCAN", "starting_structure": "a calculated one from the Alexandria database"}, "values": {"anisotropy_constant_MJ_per_m3": -0.34, "anisotropy_energy_meV_per_magnetic_atom": -0.13, "easy_plane_at_right_angles_to": "b", "direction_is_clear_of_the_k_point_error": true, "orbital_moments_μB": {"spins along b": {"Co": 0.073, "Sn": -0.002}, "spins along a": {"Co": 0.084, "Sn": -0.002}}}, "ground_state": {"method": "r²SCAN", "program": "dft", "energy_above_hull_meV_per_atom": 170, "magnetic_order": "antiferromagnetic", "kind_of_order_is_decided_in_this_method": false}, "notes_on_the_results": {"notes": ["In the calculated order, spins are opposed in 2/3 of the Co–Co pairs at 2.60 Å. The real crystal's pattern can be another.", "Spin–orbit coupling is added to the collinear state by second variation. In r²SCAN the spin moments within atomic spheres are Co ±1.48 μB.", "The spins lie in the plane at right angles to b. Along b they cost 0.128 meV per magnetic atom more, so K = −0.335 MJ/m³, to within about 0.028 from the k-points and how they are summed. The order has less symmetry than the crystal, and these directions are for one of its domains.", "In meV per magnetic atom, the energy along a less that along b is made of −0.121 from spin–orbit coupling in second variation with smearing, +0.007 from removing the smearing and −0.013 from the dipolar fields between the atoms (without a sample's shape). Half the change in each element's spin–orbit energy is La −0.022, Co −0.123, Sn +0.029. That splits what two elements cause together equally between them, and would add up to the first part if second order were exact.", "Orbital moments are means over a site's atoms, projected on orthogonalised (Löwdin) atomic orbitals, in second variation, and positive where parallel to the atom's spin.", "The dipolar part is summed over the spin density of the run without spin–orbit coupling. It leaves out each atom's field on itself, taking an atom to be all the points that lie nearest to it.", "In its projected form, r²SCAN sees the spin density only along the direction that is being tested, so a tilt of the spins away from that direction has no exchange field. Symmetry lets the spins cant when they lie along some of these directions. The projected form leaves out the energy of that canting, which can exceed the whole anisotropy, and reverse its sign.", "The finest k-mesh has 1,000 points. The directions' energies are summed on it by tetrahedra, which have no smearing but converge more slowly with the k-mesh. The density, the spin and orbital moments and the elements' shares have a Gaussian smearing of 0.1 eV. The PAW data and the cutoff, of 561 eV, are the defaults of the DFT code.", "The remaining notes are on the crystal's structure and ground state.", "The magnetic order is undecided, since the lowest states are too close to rank with confidence.", "In its magnetic order, a distortion strains the crystal by up to 0.5% and shifts atoms by up to 0.05 Å, which is averaged out in the structure that is given."]}, "run_times": {"this_property": ["r²SCAN single point (22 atoms, 5×5×5 k-mesh, spin-polarised): 84 s on 8 vCPUs (Intel Xeon).", "NumPy and SciPy, dipolar sum over the spin density: 18 s on 8 vCPUs (Intel Xeon).", "r²SCAN single point with force-theorem magnetic anisotropy, continued from the converged state (22 atoms, 5×5×5 k-mesh, 10×10×10 k-mesh for the non-self-consistent bands, spin-polarised): 15 min on 8 vCPUs (Intel Xeon).", "Together these used 2.3 vCPU-hours."]}}